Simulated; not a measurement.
{"formula": "Sr3GeSe4", "space_group": "Pmm2", "property": "relaxed structure and formation energy", "method": {"name": "r²SCAN+rVV10", "program": "dft"}, "notes": ["A learned potential took the relaxation's first steps, and DFT finished it. No distortion of lower symmetry was looked for, except any that an order of spins or orbitals brings, so the crystal may be unstable against one.", "The hull is built from a list of measured and predicted phases of these elements, in the same method. Most of those were relaxed by a learned potential and then loosely by DFT, which in a few left the potential's cell as it was.", "A label such as Sr1 counts that element's sites, in the structure's order.", "The formation energy is relative to fcc Sr (ferromagnetic in r²SCAN+rVV10, unlike the real metal; the moments lower that metal by about 8 meV per Sr atom), diamond Ge and trigonal Se.", "The gap in r²SCAN+rVV10 is typically 20 to 30% too narrow, by our tests."], "values": {"formation_energy_eV_per_atom": -1.794, "energy_above_hull_meV_per_atom": 69, "cohesive_energy_eV_per_atom": 4.38, "band_gap_eV": 1.41, "gap_is_direct": false, "least_direct_gap_eV": 1.44, "density_g_per_cm3": 4.66, "volume_Å3_per_atom": 29.01, "magnetic_order": "none", "dimensions_of_bonding": 3, "is_polar": true, "nearest_neighbours_Å": {"Ge–Se": 2.67, "Sr–Se": 3.03}, "neighbours": {"Sr1": "6 Se (4 at 3.08 and 2 at 3.16 Å) [SrSe₆ octahedron]", "Sr2": "6 Se (1 at 3.03, 4 at 3.08 and 1 at 3.12 Å) [SrSe₆ octahedron, angles 83 to 96°]", "Ge": "4 Se (2 at 2.67 and 2 at 2.96 Å) [GeSe₄, with angles of 92, 107 and 174°; 2 more Se at 3.55 Å]", "Se1": "6 Sr (4 at 3.08 and 2 at 3.12 Å)", "Se2": "2 Ge at 2.67 Å (107° apart) and 2 Sr at 3.03 Å", "Se3": "1 Ge at 2.96 Å and 5 Sr (4 at 3.08 and 1 at 3.16 Å)"}, "lowest_mixture_of_other_formulas": [{"formula": "SrSe", "space_group": "Fm-3m", "share_of_atoms": 0.583, "formation_energy_eV_per_atom": -2.388, "structure_is_from": "the Materials Project"}, {"formula": "Sr2Ge2Se5", "space_group": "P2_1/c", "share_of_atoms": 0.375, "formation_energy_eV_per_atom": -1.252, "structure_is_from": "the Materials Project"}, {"formula": "Ge", "share_of_atoms": 0.042}], "energy_above_that_mixture_meV_per_atom": 69}, "structure": {"cell": {"a": 4.287, "b": 12.236, "c": 4.424}, "sites": [["Sr", "1a", 0, 0, 0], ["Sr", "2h", 0.5, 0.2553, 0.4967], ["Ge", "1b", 0, 0.5, 0.0299], ["Se", "1c", 0.5, 0, 0.4996], ["Se", "1d", 0.5, 0.5, 0.3894], ["Se", "2g", 0, 0.2581, 0.9977]], "relaxed_in": "r²SCAN+rVV10", "before_relaxation": {"source": "a calculated one from the Open Quantum Materials Database", "space_group": "Pm", "cell": {"a": 4.46, "b": 4.329, "c": 12.365, "beta": 90.02}, "sites": [["Sr", "1a", 0, 0, 0], ["Sr", "1a", 0.0081, 0, 0.4893], ["Sr", "1b", 0.492, 0.5, 0.7453], ["Ge", "1b", 0.4657, 0.5, 0.2501], ["Se", "1a", 0.1033, 0, 0.2458], ["Se", "1a", 0.9924, 0, 0.7421], ["Se", "1b", 0.4993, 0.5, 0.0003], ["Se", "1b", 0.5059, 0.5, 0.4833]]}}, "notes_on_the_results": {"notes": ["The crystal's relaxation began in space group Pm with 8 atoms in the primitive cell, and ended within 0.03 Å of the higher symmetry of space group Pmm2.", "Through its 6 Se, Sr1 shares edges with 12 Sr, and corners with 4 Sr (Sr–Se–Sr 180°) and 2 Ge. Through its 6 Se, Sr2 shares edges with 8 Sr and 2 Ge, and corners with 6 Sr (Sr–Se–Sr 162 to 180°) and 2 Ge. Through its 4 Se, Ge shares edges with 4 Sr, and corners with 6 Sr and 2 Ge (Ge–Se–Ge 107°).", "Another structure of this formula, one from Alexandria in space group Pmn2_1, lies 19 meV per atom below the crystal. That structure has a formation energy of −1.813 eV per atom and 29.4 Å³ per atom, and is listed with 16 atoms in its primitive cell. On its own mesh of k-points, that structure's gap is 2.2 eV in r²SCAN+rVV10.", "No moments survive from a start with parallel spins.", "The band gap is indirect, from a point near k = (0.08, 0.5, 0.5) to a point near k = (0.04, 0, 0.5). At their nearest, the two edges' k-points lie 0.26 Å⁻¹ apart. The least direct gap lies at a point near k = (0.06, 0, 0.5). Here k is in the reciprocal axes of the conventional cell."], "on_the_method": {"known_error": "On compounds with a large volume per atom in our tests, it missed measured formation enthalpies by 0.06 eV per atom and volumes by 1.7% on average. Its competing phases and elements may have used any of our builds. Put on one zero, their energies agreed within 0.13 meV per atom in nine of ten, but about one magnetic run in fifty ended in another state."}}, "run_times": {"relaxation_and_ground_state": ["The learned potential PET-MAD, first guess at the structure, which DFT may not use (8 atoms): 11 s on 4 vCPUs (AMD EPYC).", "r²SCAN+rVV10 single point (8 atoms, 36 k-points, spin-polarised): 19 s on 4 vCPUs (AMD EPYC).", "r²SCAN+rVV10 relaxation (8 atoms, 36 k-points, 10 steps): 30 s on 4 vCPUs (AMD EPYC).", "r²SCAN+rVV10 relaxation (8 atoms, 168 k-points, 4 steps): 16 s on 16 vCPUs (AMD EPYC).", "r²SCAN+rVV10 single point with band energies (8 atoms, 36 k-points, bands at 109 k-points): 12 s on 16 vCPUs (AMD EPYC).", "r²SCAN+rVV10 single point with band energies, 3 runs (8 atoms, 36 k-points): from 19 s (bands at 39 k-points) to 26 s (bands at 54 k-points) on 4 vCPUs (AMD EPYC), summing to 64 s.", "Together these used 16 vCPU-minutes."]}}